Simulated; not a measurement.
{"formula": "Na2AgUCl8", "space_group": "P2/m", "property": "band gap", "method": {"name": "HSE06, without phonons or spin–orbit coupling", "program": "dft", "known_error": "We have no test on such magnets, and in our tests on four magnetic dioxides of actinides HSE06 missed the measured gap by 0.3 eV on average."}, "notes": ["Whether the gap is direct is judged in the zone of the magnetic cell, which is twice as large as the crystal's primitive cell and folds its bands.", "Spin–orbit coupling, which is left out, splits a partly filled f shell, and may change this gap markedly.", "The remaining notes are on the crystal's structure and ground state.", "The ground state's moments on uranium are the spins alone, without the orbital moments that spin–orbit coupling brings. The real moments on uranium, and their order, may be quite different, or they may vanish.", "r²SCAN+U can choose the wrong magnetic order, or give one to a crystal that really has none."], "caution": "The crystal's structure or ground state is in some doubt; see the notes after the results.", "structure": {"cell": {"a": 6.14, "b": 8.716, "c": 6.413, "beta": 94.83}, "sites": [["Na", "2i", 0, 0.2227, 0], ["Ag", "1g", 0.5, 0, 0.5], ["U", "1h", 0.5, 0.5, 0.5], ["Cl", "2m", 0.2329, 0, 0.2015], ["Cl", "2n", 0.2321, 0.5, 0.1721], ["Cl", "4o", 0.2787, 0.2925, 0.66]], "relaxed_in": "r²SCAN+U (U = 1 eV on uranium)", "starting_structure": "a calculated one from the Alexandria database"}, "values": {"band_gap_eV": 1.72, "gap_type": "indirect, but nearly direct", "least_direct_gap_eV": 1.74, "band_gap_with_spin_orbit_eV": null, "sizes_of_the_largest_moments_within_atomic_spheres_μB": {"U": 1.07}}, "ground_state": {"method": "r²SCAN+U", "program": "dft", "energy_above_hull_meV_per_atom": 47, "band_gap_eV": 0.68, "band_gap_with_spin_orbit_eV": 0.52, "magnetic_order": "antiferromagnetic", "kind_of_order_is_decided_in_this_method": false}, "notes_on_the_results": {"notes": ["HSE06 with spin–orbit coupling isn't set up here for magnets. The change that the coupling makes in r²SCAN+U would leave a gap of 1.56 eV, but what it does to this partly filled shell there needn't hold in HSE06.", "The remaining notes are on the crystal's structure and ground state.", "The magnetic order is undecided, since the lowest states are too close to rank with confidence.", "The gap depends on the order: in r²SCAN+U and on the same k-points, another state, with a net moment of 1.0 μB per formula unit, has a gap that is 0.09 eV narrower."]}, "run_times": {"this_property": ["HSE06 single point with band energies, 2 runs (24 atoms, 12 k-points, bands at 6 k-points, spin-polarised): 7.2 to 9.2 min each on 32 vCPUs (Intel Xeon).", "PBEsol+U single point, 2 runs (24 atoms, 5 k-points, spin-polarised): 25 to 28 s each on 4 vCPUs (Intel Xeon).", "PBEsol+U search for the lowest filling of the orbitals (24 atoms, 5 k-points, spin-polarised, light settings): 2.4 min on 4 vCPUs (Intel Xeon).", "Together these used 9.0 vCPU-hours."]}}